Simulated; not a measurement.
{"formula": "In3PaF8", "space_group": "Pm-3m", "property": "effective masses", "method": {"name": "r²SCAN without spin–orbit coupling or phonons, as the bare bands' conductivity masses, averaged over each edge's carriers at 300 K", "program": "The DFT code and BoltzTraP2 26.3.1"}, "notes": ["The distance to the next band is the least at one k-point, among the states within 0.1 eV of the edge.", "A density-of-states mass gives the effective density of states at 300 K, and can lie under the conductivity mass where a band isn't parabolic.", "In reality an actinide's 5f bands are much changed by spin–orbit coupling and by correlation, which are left out, so the figures for any edge that is made of them are only a rough guide.", "The remaining notes are on the crystal's structure and ground state.", "Few compounds of Pa have been made, so a missing competing phase is likelier than usual.", "Where empty 5f levels set the gap, that in r²SCAN can be far narrower than a hybrid functional's, and we haven't tested it against measurement.", "With spin–orbit coupling a gap in r²SCAN is usually too narrow, so it needn't be nearer the real one than the gap without."], "caution": "Some of these results are doubtful; see the notes after them.", "values": {"electron_mass_mₑ": 2.4, "electron_density_of_states_mass_mₑ": 1.6, "effective_density_of_conduction_states_at_300_K_per_cm3": 5e+19, "conduction_bottom_at": "R", "distance_to_the_next_conduction_band_eV": 0.08, "hole_mass_mₑ": 6.7, "hole_density_of_states_mass_mₑ": 14, "effective_density_of_valence_states_at_300_K_per_cm3": 1.3e+21, "valence_top_at": "X", "distance_to_the_next_valence_band_eV": 0.0}, "structure": {"cell": {"a": 6.091}, "sites": [["In", "3c", 0, 0.5, 0.5], ["Pa", "1a", 0, 0, 0], ["F", "8g", 0.2105, 0.2105, 0.2105]], "relaxed_in": "r²SCAN", "starting_structure": "a calculated one from the Alexandria database"}, "ground_state": {"method": "r²SCAN", "program": "dft", "energy_above_hull_meV_per_atom": 67, "magnetic_order": "none"}, "notes_on_the_results": {"on_the_method": {"known_error": "We have no test on bands as narrow as its holes', whose masses depend strongly on the functional, and whose real carriers often hop as small polarons."}}, "run_times": {"this_property": ["r²SCAN single point with band energies, 2 runs (12 atoms, 54 k-points): 11 s (bands at 19 k-points) and 14 s (bands at 20 k-points) on 4 vCPUs (Intel Xeon).", "r²SCAN single point with band energies, 4 runs (12 atoms, 54 k-points): from 6 s to 18 s (both of those: bands at 320 k-points) on 16 vCPUs, summing to 46 s.", "BoltzTraP2, band interpolation and Boltzmann transport (12 atoms, 10 bands, 272 irreducible k-points): 11 s on 4 vCPUs (AMD EPYC).", "Together these used 15 vCPU-minutes."]}}